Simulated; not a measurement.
{"formula": "FeRuIr4", "space_group": "Pmmm", "property": "magnetic ground state among collinear orders", "method": {"name": "r²SCAN", "program": "dft", "known_error": "On metals of V to Ni other than oxides and halides in our tests, it told rightly whether a magnet has a net moment or is an antiferromagnet in 82 of 96, made strong magnets' net moments 14% too large on average, and gave moments to 13 of 22 that have no magnetic order. Its competing phases and elements may have used any of our builds. Put on one zero, their energies agreed within 0.13 meV per atom in nine of ten, but about one magnetic run in fifty ended in another state."}, "notes": ["The moments are spins alone, and a site's is that within a sphere whose radius is about 0.4 of its atom's shortest bond.", "A label such as Ir1 counts that element's sites, in the structure's order.", "The values with spin–orbit coupling rest on a further run, with no atom moved and the spins started along c. All the others leave it out.", "Moments that are too large can reverse the polarisation's sign, as they do in iron.", "r²SCAN puts the magnetic metals Cr, Fe and Co too low in energy beside many of their compounds, so one that has been made can seem unstable, most of all where that element is among its competing phases.", "In our tests r²SCAN made most magnetic metals' net moments too large, a few by over half. A weak moment can be several times too large, and even a large one may not be real."], "caution": "Some of these results are doubtful; see the notes after them.", "values": {"magnetic_order": "ferromagnetic", "kind_of_order_is_decided_in_this_method": true, "net_moment_μB_per_formula_unit": 2.68, "magnetisation_T": 0.38, "site_moments_μB": {"Fe": 3.05, "Ru": 0.09, "Ir1": -0.15}, "spin_polarisation_at_fermi_level_percent": -5, "with_spin_orbit": {"sizes_of_spin_moments_μB": {"Fe": 3.04}, "net_spin_moment_μB_per_formula_unit": 2.77}, "without_it_on_the_same_k_points": {"sizes_of_spin_moments_μB": {"Fe": 3.06}, "net_spin_moment_μB_per_formula_unit": 2.77}, "list_of_orders": [{"order": "parallel spins", "energy_meV_per_magnetic_atom": 0}, {"order": "spins opposed in none of the Fe–Fe pairs at 2.70 Å, none at 3.80 Å and half at 8.07 Å", "energy_meV_per_magnetic_atom": 16.0}, {"order": "spins opposed in half of the Fe–Fe pairs at 2.70 Å, none at 3.80 Å and none at 8.07 Å", "energy_meV_per_magnetic_atom": 28}, {"order": "spins opposed in none of the Fe–Fe pairs at 2.70 Å, none at 3.80 Å and all at 8.07 Å", "energy_meV_per_magnetic_atom": 30}, {"order": "spins opposed in all of the Fe–Fe pairs at 2.70 Å, all at 3.80 Å and none at 8.07 Å", "energy_meV_per_magnetic_atom": 43}]}, "structure": {"cell": {"a": 2.699, "b": 3.796, "c": 8.07}, "sites": [["Fe", "1a", 0, 0, 0], ["Ru", "1h", 0.5, 0.5, 0.5], ["Ir", "2q", 0, 0, 0.3328], ["Ir", "2t", 0.5, 0.5, 0.1633]], "relaxed_in": "r²SCAN", "starting_structure": "a calculated one from the Alexandria database"}, "ground_state": {"method": "r²SCAN", "program": "dft", "energy_above_hull_meV_per_atom": 58}, "notes_on_the_results": {"notes": ["By their coarse meshes of k-points, the list's energies can be several meV off.", "The polarisation is averaged over about 0.1 eV, and is negative since it favours the minority spin.", "This is the lowest state found from 12 collinear starts. The list's distances and energies, per Fe, are from rougher runs with fewer k-points, on the structure relaxed from parallel spins. With the two compared states relaxed and with the full k-points, the best other state of short period (spins opposed in none of the pairs at 2.70 Å, none at 3.80 Å and all at 8.07 Å) lies 30 meV per Fe higher. An order that turns over less often, as with two layers up and two down, or unevenly, as with one spin in four, lies closer to parallel spins, at +17.0 meV per Fe with the full k-points, but isn't counted as the best other state. At least one more order whose period is longer than the shortest in its direction lies closer too, and isn't counted either. The list leaves out further states, from +70 up."]}}